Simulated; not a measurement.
{"formula": "MnFe2PtN", "space_group": "P4/mmm", "property": "magnetic ground state among collinear orders", "method": {"name": "r²SCAN", "program": "dft", "known_error": "On metals of V to Ni other than oxides and halides in our tests, it told rightly whether a magnet has a net moment or is an antiferromagnet in 82 of 96, made strong magnets' net moments 14% too large on average, and gave moments to 13 of 22 that have no magnetic order. Its competing phases and elements may have used any of our builds. Put on one zero, their energies agreed within 0.13 meV per atom in nine of ten, but about one magnetic run in fifty ended in another state."}, "notes": ["The moments are spins alone, and a site's is that within a sphere whose radius is about 0.4 of its atom's shortest bond.", "The values with spin–orbit coupling rest on a further run, with no atom moved and the spins started along c. All the others leave it out.", "Moments that are too large can reverse the polarisation's sign, as they do in iron.", "In our tests r²SCAN made most magnetic metals' net moments too large, a few by over half. A weak moment can be several times too large, and even a large one may not be real."], "caution": "Some of these results are doubtful; see the notes after them.", "values": {"magnetic_order": "ferromagnetic", "kind_of_order_is_decided_in_this_method": true, "net_moment_μB_per_formula_unit": 9.69, "magnetisation_T": 1.91, "site_moments_μB": {"Mn": 3.19, "Fe": 2.74, "Pt": 0.42}, "spin_polarisation_at_fermi_level_percent": -65, "with_spin_orbit": {"sizes_of_spin_moments_μB": {"Mn": 3.17, "Fe": 2.72, "Pt": 0.41}, "net_spin_moment_μB_per_formula_unit": 9.6}, "without_it_on_the_same_k_points": {"sizes_of_spin_moments_μB": {"Mn": 3.18, "Fe": 2.73, "Pt": 0.42}, "net_spin_moment_μB_per_formula_unit": 9.62}, "list_of_orders": [{"order": "parallel spins", "energy_meV_per_magnetic_atom": 0}, {"order": "Fe opposed to Mn (spins opposed in none of the Fe–Fe pairs at 2.72 Å, all of the Fe–Mn pairs at 2.77 Å, none of the bridged Fe–Fe pairs at 3.85 Å and none of the Mn–Mn pairs at 3.99 Å)", "energy_meV_per_magnetic_atom": 40}, {"order": "spins opposed in all of the Fe–Fe pairs at 2.72 Å, half of the Fe–Mn pairs at 2.77 Å, none of the bridged Fe–Fe pairs at 3.85 Å and none of the Mn–Mn pairs at 3.99 Å", "energy_meV_per_magnetic_atom": 64}, {"order": "spins opposed in half of the Fe–Fe pairs at 2.72 Å, half of the Fe–Mn pairs at 2.77 Å, all of the bridged Fe–Fe pairs at 3.85 Å and all of the Mn–Mn pairs at 3.99 Å", "energy_meV_per_magnetic_atom": 114}]}, "structure": {"cell": {"a": 3.845, "c": 3.991}, "sites": [["Mn", "1a", 0, 0, 0], ["Fe", "2e", 0, 0.5, 0.5], ["Pt", "1c", 0.5, 0.5, 0], ["N", "1b", 0, 0, 0.5]], "relaxed_in": "r²SCAN", "starting_structure": "a calculated one from the Alexandria database"}, "ground_state": {"method": "r²SCAN", "program": "dft", "energy_above_hull_meV_per_atom": 42}, "notes_on_the_results": {"notes": ["By their coarse meshes of k-points, the list's energies can be several meV off.", "The polarisation is averaged over about 0.1 eV, and is negative since it favours the minority spin.", "The pairs that N bridges at over 140° are Fe–N–Fe at 3.85 Å (180°); and Mn–N–Mn at 3.99 Å (180°).", "This is the lowest state found from ten collinear starts. The list's distances and energies, per Mn or Fe atom, are from rougher runs with fewer k-points, on the structure relaxed from parallel spins. With the two compared states relaxed and with the full k-points, the best other state lies 34 meV per Mn or Fe atom higher. The list leaves out further states, from +64 up."]}}